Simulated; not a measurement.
{"formula": "CuCr2O6", "space_group": "P-1", "property": "magnetic ground state among collinear orders", "method": {"name": "r²SCAN", "program": "dft", "known_error": "On insulators without a U in our tests, it told rightly whether a magnet has a net moment or is an antiferromagnet in 124 of 135, missed measured ordered moments by 0.4 μB on average, and gave an order to 9 of 22 that really have none. Its competing phases and elements may have used any of our builds. Put on one zero, their energies agreed within 0.13 meV per atom in nine of ten, but about one magnetic run in fifty ended in another state."}, "notes": ["The moments are spins alone, and a site's is that within a sphere whose radius is about 0.4 of its atom's shortest bond.", "A label such as O1 counts that element's sites, in the structure's order.", "r²SCAN binds monovalent Cu in oxides too weakly against divalent Cu and the metal, by about 0.1 eV for each Cu atom in our test against measurement. So it makes Cu₂O unstable against CuO and Cu, though the real one is stable."], "caution": "Some of these results are doubtful; see the notes after them.", "values": {"magnetic_order": "ferrimagnetic", "kind_of_order_is_decided_in_this_method": false, "net_moment_μB_per_formula_unit": 1.0, "magnetisation_T": 0.11, "site_moments_μB": {"Cu": -0.55, "Cr": 0.74, "O1": -0.12, "O3": -0.07}, "list_of_orders": [{"order": "the ground state's order (spins opposed in none of the Cr–Cr pairs at 2.97 Å, all of the Cr–Cu pairs at 3.27 Å, all at 3.33 Å and none of the Cr–Cr pairs at 3.66 Å)", "energy_meV_per_magnetic_atom": -83}, {"order": "spins opposed in none of the Cr–Cr pairs at 2.97 Å, all of the Cr–Cu pairs at 3.27 Å, none at 3.33 Å and none of the Cr–Cr pairs at 3.66 Å", "energy_meV_per_magnetic_atom": -81}, {"order": "spins opposed in all of the Cr–Cr pairs at 2.97 Å, all of the Cr–Cu pairs at 3.27 Å, none at 3.33 Å and none of the Cr–Cr pairs at 3.66 Å", "energy_meV_per_magnetic_atom": -76}, {"order": "spins opposed in half of the Cr–Cr pairs at 2.97 Å, all of the Cr–Cu pairs at 3.27 Å, all at 3.33 Å and all of the Cr–Cr pairs at 3.66 Å", "energy_meV_per_magnetic_atom": -61}, {"order": "parallel spins (0.4 μB on Cu)", "energy_meV_per_magnetic_atom": 0}]}, "structure": {"cell": {"a": 3.644, "b": 4.985, "c": 6.405, "alpha": 78.31, "beta": 86.55, "gamma": 73.79}, "sites": [["Cu", "1a", 0, 0, 0], ["Cr", "2i", 0.2134, 0.5282, 0.6789], ["O", "2i", 0.096, 0.8351, 0.7468], ["O", "2i", 0.2567, 0.5138, 0.3863], ["O", "2i", 0.3122, 0.2524, 0.8834]], "relaxed_in": "r²SCAN", "starting_structure": "a guess, made by putting other elements into another crystal's structure, and relaxing or resizing it with learned potentials"}, "ground_state": {"method": "r²SCAN", "program": "dft", "energy_above_hull_meV_per_atom": 72}, "notes_on_the_results": {"notes": ["By their coarse meshes of k-points, the list's energies can be several meV off.", "The magnetic order is undecided, since the lowest states are too close to rank with confidence. One of them has opposed spins and no net moment, and the values are for another. Spins are parallel out to 3.01 Å, and opposed in all of the Cr–Cu pairs at 3.24 Å and in all at 3.33 Å. The pairs that O bridges at over 140° are Cr–O–Cu at 3.33 Å (140°), all opposed; and Cr–O–Cr at 3.64 Å (150°), all parallel.", "This is the lowest state found from 23 collinear starts. The list's distances and energies, per Cu or Cr atom, are from rougher runs with fewer k-points, on the structure relaxed from parallel spins. With the two compared states relaxed and with the full k-points, this state lies 89 meV per Cu or Cr atom below parallel spins. The gap depends on the order: in r²SCAN and on the same k-points, another state, with opposed spins and no net moment, has a gap that is 0.20 eV wider. The list leaves out further states, from −74 up.", "Without a U, the gap in r²SCAN of a compound with moments on an open d shell can be several times too narrow."]}}